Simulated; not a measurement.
{"formula": "NaSr3TaO6", "space_group": "R-3c", "property": "spin–orbit splittings at the band edges", "method": {"name": "r²SCAN with spin–orbit coupling", "program": "dft", "known_error": "In our tests on 11 semiconductors with no atom heavier than tellurium, r²SCAN's split-off energies were typically 5% under the measured ones (in Carrier and Wei, arXiv:cond-mat/0403409), while its gaps are usually too narrow, and its spin splittings have had only one test against measurement (Sakano et al., arXiv:1205.3005)."}, "notes": ["The bands, and so the gap, were made self-consistent with spin–orbit coupling, with no atom moved.", "The crystal has an inversion, which with time reversal keeps every level twofold, so no band's spins are split.", "Coordinates of k are in the reciprocal axes of the conventional cell.", "The remaining notes are on the crystal's structure and ground state.", "In a wide-gap oxide of Ti, V, Nb, Ta, Mo or W, the gap in r²SCAN is typically 0 to 15% below the measured edge of absorption, by our tests."], "structure": {"cell": {"a": 9.789, "c": 11.582}, "sites": [["Na", "6a", 0, 0, 0.25], ["Sr", "18e", 0.3509, 0, 0.25], ["Ta", "6b", 0, 0, 0], ["O", "36f", 0.0257, 0.1789, 0.4006]], "relaxed_in": "r²SCAN", "starting_structure": "a calculated one from the Materials Project"}, "values": {"r²SCAN_gap_without_the_coupling_eV": 4.4, "r²SCAN_gap_with_the_coupling_eV": 4.38, "valence_top_at": "zone-boundary point k = (0.5, 0.5, 0)", "conduction_bottom_at": "zone-boundary point k = (0.5, 0.5, 0)", "valence_spin_splitting_meV": 0, "valence_spin_splitting_coefficient_α_eV_Å": 0, "conduction_spin_splitting_meV": 0, "conduction_spin_splitting_coefficient_α_eV_Å": 0}, "ground_state": {"method": "r²SCAN", "program": "dft", "energy_above_hull_meV_per_atom": 0, "magnetic_order": "none"}, "notes_on_the_results": {"notes": ["Without the coupling, neither edge is a threefold level that lies clear of the other bands, so no split-off energy is given."]}, "run_times": {"this_property": ["r²SCAN+SOC single point with band energies (22 atoms, 32 k-points, with a search for the band edges over many further k-points): 16 s on 16 vCPUs (AMD EPYC)."]}}